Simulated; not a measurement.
{"formula": "Cr4RuIr", "space_group": "F-43m", "property": "Mössbauer parameters", "of": {"nucleus": "99Ru"}, "method": {"name": "r²SCAN", "program": "dft", "known_error": "In our tests its isomer shifts missed 11 measured ones by 0.06 mm/s on average, of a range of 1.9."}, "notes": ["The parameters are for atoms at rest. Velocities are for the γ ray of 89.4 keV.", "The isomer shift is against Ru metal, from the density at the nucleus by a straight line that is fitted to the measured shifts of 11 sites. Four of those are complex ions, which we calculated in salts of our own choice.", "The values leave out spin–orbit coupling.", "The remaining notes are on the crystal's structure and ground state.", "r²SCAN puts the magnetic metals Cr, Fe and Co too low in energy beside many of their compounds, so one that has been made can seem unstable, most of all where that element is among its competing phases."], "structure": {"cell": {"a": 6.622}, "sites": [["Cr", "16e", 0.6253, 0.6253, 0.6253], ["Ru", "4a", 0, 0, 0], ["Ir", "4c", 0.25, 0.25, 0.25]], "relaxed_in": "r²SCAN", "starting_structure": "a calculated one from the Alexandria database"}, "values": {"sites": {"Ru": {"isomer_shift_mm_per_s": -0.14, "quadrupole_coupling_mm_per_s": 0}}}, "ground_state": {"method": "r²SCAN", "program": "dft", "energy_above_hull_meV_per_atom": 192, "magnetic_order": "none"}, "notes_on_the_results": {"notes": ["By Löwdin's projections, Ru's d orbitals hold 7.28 electrons. These counts move charge from anions to cations, so they compare only between sites with like neighbours, and to about 0.03 electron."]}, "run_times": {"this_property": ["r²SCAN single point with electric field gradients, 2 runs (6 atoms): 17 s (14×14×14 k-mesh) and 26 s (5,488 k-points) on 4 vCPUs (AMD EPYC).", "r²SCAN single point (6 atoms, 11×11×11 k-mesh): 11 s on 4 vCPUs (AMD EPYC).", "Together these used 3.6 vCPU-minutes."]}}